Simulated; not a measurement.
{"formula": "K2AmCl8", "space_group": "C2/m", "property": "magnetic ground state among collinear orders", "method": {"name": "r²SCAN+rVV10", "program": "dft", "known_error": "On compounds of Ce, Yb and the actinides in our tests, it told rightly whether a magnet has a net moment or is an antiferromagnet in 29 of 41, and gave moments to 30 of 43 that have no magnetic order."}, "notes": ["The moments are spins alone, and a site's is that within a sphere whose radius is about 0.4 of its atom's shortest bond.", "A label such as Cl1 counts that element's sites, in the structure's order.", "The values with spin–orbit coupling rest on a further run, with no atom moved and the spins started along c. All the others leave it out.", "Nearly all the compounds of Am from which the hull is built are copies of like elements' compounds, so a missing competing phase is likelier than usual.", "A partly filled 5f shell has several states in r²SCAN, and a calculation can end in one that is up to 0.1 eV per atom above the lowest, with another gap and another ranking of the magnetic orders. In our tests against measurement, r²SCAN bound trivalent americium too weakly, by about 0.8 eV for each Am atom, and tetravalent by 0.4. So it can make americium divalent where it really isn't.", "The moments on americium are the spins alone, without the orbital moment, which opposes the spin and is usually as large or larger. The real moments on americium, and their order, may be quite different, or they may vanish.", "r²SCAN puts the filled 5f levels of americium too high and the empty ones too low, so the real gap may be much wider than r²SCAN's, as it was by 1.5 to 2 eV in our tests of three dioxides."], "caution": "Some of these results are doubtful; see the notes after them.", "values": {"magnetic_order": "ferromagnetic", "kind_of_order_is_decided_in_this_method": false, "net_moment_μB_per_formula_unit": 5.0, "magnetisation_T": 0.17, "site_moments_μB": {"Am": 5.11, "Cl1": -0.07, "Cl3": -0.06}, "with_spin_orbit": {"sizes_of_spin_moments_μB": {"Am": 4.87}, "net_spin_moment_μB_per_formula_unit": 4.85}, "without_it_on_the_same_k_points": {"sizes_of_spin_moments_μB": {"Am": 5.11}, "net_spin_moment_μB_per_formula_unit": 5.0}, "list_of_orders": [{"order": "parallel spins", "energy_meV_per_magnetic_atom": 0}, {"order": "spins opposed in all of the Am–Am pairs at 6.93 Å and all at 7.97 Å", "energy_meV_per_magnetic_atom": 0.2}, {"order": "spins opposed in half of the Am–Am pairs at 6.93 Å and none at 7.97 Å", "energy_meV_per_magnetic_atom": 0.3}, {"order": "spins opposed in half of the Am–Am pairs at 6.93 Å and all at 7.97 Å", "energy_meV_per_magnetic_atom": 0.3}]}, "structure": {"cell": {"a": 10.674, "b": 8.844, "c": 7.969, "beta": 113.09}, "sites": [["K", "4i", 0.2489, 0, 0.6185], ["Am", "2a", 0, 0, 0], ["Cl", "4i", 0.2412, 0, 0.998], ["Cl", "4i", 0.4254, 0, 0.3706], ["Cl", "8j", 0.0818, 0.1936, 0.2701]], "relaxed_in": "r²SCAN+rVV10", "starting_structure": "a guess, made by putting other elements into another crystal's structure, with its cell estimated from like compounds, by learned potentials and a fit to DFT's volumes"}, "ground_state": {"method": "r²SCAN+rVV10", "program": "dft", "energy_above_hull_meV_per_atom": 72}, "notes_on_the_results": {"notes": ["By their coarse meshes of k-points, the list's energies can be several meV off.", "The lowest orders that were compared lie within 1 meV per magnetic atom of each other, so in this method the crystal would order only below about 10 K, if at all, unless other pairs of spins couple more strongly.", "The magnetic order is undecided, since the lowest states are too close to rank with confidence. One of them has opposed spins and no net moment, and the values are for another.", "This is the lowest state found from ten collinear starts. The list's distances and energies, per Am, are from rougher runs with fewer k-points, on the structure relaxed from parallel spins. With the full k-points, and relaxed only where that promised a gain, the best other state lies 0.2 meV per Am higher. In the rougher runs, an opposed order at +0.5 meV per Am has a gap in r²SCAN+rVV10 that is 0.07 eV wider than parallel spins'. The list leaves out further states, from +0.4 up."]}}